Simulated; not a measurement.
{"formula": "ScZr2Zn", "space_group": "Immm", "property": "orbital make-up of the electronic states", "method": {"name": "r²SCAN, with Löwdin's projections of the states", "program": "our DFT code", "known_error": "In our tests on 61 crystals, our DFT code and VASP agreed within 0.05 eV on a centre and 1 point on a share nine times in ten, but another choice of orbitals often changes a share by 10 to 60% of itself, and typically moves a centre by 0.1 eV, or by 0.3 for an early metal's d and 0.7 for a metal's p."}, "notes": ["Our DFT code projects the states on free atoms' orbitals, made orthogonal by Löwdin's method, and our own script averages over energy, so counts and shares are approximate.", "A shell's centre is the mean energy of the middle 80% of its filled states, over all its element's atoms, and its marks are the means around their 10% and 90% points. Its count includes its share of the bonds, so a formally empty shell has one too.", "In our tests against measurement (in arXiv:1505.05245 and arXiv:2007.11150), r²SCAN put the d states of Zn and Cd 1.6 to 3.2 eV too high.", "Energies are from the Fermi level, and states are counted down to −17 eV. A shell may have gaps between its marks, so its centre is a mean and needn't be a level. Weight in a distant band can pull a mark far out, and the centre too.", "Densities of states are of both spins, and are converged to about 5%, except beside narrow peaks and in dips. Those at the Fermi level are averaged over about 0.1 eV, so beside a steep edge they take in its tail.", "The rest of the states lies in shells that aren't named, such as most elements' outer s, or in no orbital, as between the atoms. Most metals' empty p shells aren't projected on, so their neighbours' counts and shares take in part of that weight.", "The d shell of Sc is wide enough to take in part of the neighbours' states, so its weight in the filled states and at the Fermi level can be too high."], "structure": {"cell": {"a": 3.345, "b": 4.845, "c": 10.493}, "sites": [["Sc", "2a", 0, 0, 0], ["Zr", "4j", 0.5, 0, 0.2832], ["Zn", "2c", 0.5, 0.5, 0]], "relaxed_in": "r²SCAN", "starting_structure": "a calculated one from the Alexandria database"}, "values": {"filled_shells": {"Sc 3d": {"electrons_per_atom": 1.9, "centre_eV": -1.38, "lower_mark_eV": -3.6, "upper_mark_eV": -0.2}, "Zr 4d": {"electrons_per_atom": 3.3, "centre_eV": -1.51, "lower_mark_eV": -3.2, "upper_mark_eV": -0.4}, "Zn 3d": {"electrons_per_atom": 9.9, "centre_eV": -7.35, "lower_mark_eV": -7.5, "upper_mark_eV": -7.3}}, "states_at_the_fermi_level_per_eV_per_atom": 0.88, "mean_states_per_eV_per_atom_in_ranges_from_the_fermi_level": {"−1.5 to 0 eV": 0.95, "−0.3 to 0 eV": 0.83, "0 to 0.3 eV": 0.88, "0 to 1.5 eV": 1.27}, "shares_at_the_fermi_level_percent": {"Zr 4d": 51, "Sc 3d": 28, "the rest": 21}, "states_at_the_fermi_level_per_eV_per_atom_of_its_element": {"Sc 3d": 0.97, "Zr 4d": 0.89, "Zn 3d": 0.014}}, "ground_state": {"method": "r²SCAN", "program": "our DFT code", "energy_above_hull_meV_per_atom": 79, "magnetic_order": "none"}, "notes_on_the_results": {"notes": ["Within 1.5 eV of the Fermi level the density of states, per eV and atom and averaged over about 0.1 eV, is highest (1.78) at +1.20 eV. Within 1.5 eV of the Fermi level it is lowest (0.54) at −0.75 eV."]}, "run_times": {"this_property": ["Our DFT code, r²SCAN single point with density of states (4 atoms, 11×11×11 k-mesh, 21×21×21 k-mesh for the density of states): 22 s on 16 vCPUs (Intel Xeon)."]}}